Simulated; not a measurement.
{"formula": "Mg5Sn2", "space_group": "Ibam", "property": "plasma frequency and Fermi velocity", "method": {"name": "r²SCAN", "program": "The DFT code and BoltzTraP2 26.3.1", "known_error": "In our tests on 28 metals, its plasma frequencies missed the measured ones by 13% in the median and were mostly too high, most of all in the magnets Fe and FeSn, at 1.7 and 2.6 times the measured."}, "notes": ["BoltzTraP2 interpolated the bands from 2155 irreducible k-points. The sums over the Fermi surface are at 300 K, without spin–orbit coupling. The plasma frequency is Drude's, unscreened. All electrons are taken to have one mean free path λ, which isn't calculated. Correlations that make electrons heavier are left out."], "structure": {"cell": {"a": 7.305, "b": 14.08, "c": 6.277}, "sites": [["Mg", "4a", 0, 0, 0.25], ["Mg", "8g", 0, 0.229, 0.25], ["Mg", "8j", 0.1716, 0.4091, 0], ["Sn", "8j", 0.227, 0.6227, 0]], "relaxed_in": "r²SCAN", "starting_structure": "a calculated one, made by putting other elements into a structure from the Materials Project or the Crystallography Open Database and relaxing it with the learned potential PET-OMat"}, "values": {"plasma_frequency_eV": 5.14, "rms_fermi_velocity_1e5_m_per_s": 8.03, "resistivity_times_mean_free_path_1e-16_ohm_m2": 16.1, "lowest_plasma_frequency_eV": 4.73, "highest_plasma_frequency_eV": 5.65, "resistivity_times_mean_free_path_along_best_axis_1e-16_ohm_m2": 14.0, "resistivity_times_mean_free_path_along_worst_axis_1e-16_ohm_m2": 17.6}, "ground_state": {"method": "r²SCAN", "program": "dft", "energy_above_hull_meV_per_atom": 85, "magnetic_order": "none"}, "notes_on_the_results": {"notes": ["The plasma frequency is 5.65 eV along c, 4.98 along b and 4.73 along a, with a root mean square of 5.14. On their own k-mesh, these sums have 0.36 states per eV and atom at the Fermi level.", "The resistivity times λ is 14.0 × 10⁻¹⁶ Ω m² along c, 17.3 along a and 17.6 along b, with a harmonic mean of 16.1."]}, "run_times": {"this_property": ["r²SCAN single point with band energies, 10 runs (14 atoms, 147 k-points): from 9 s (bands at 48 k-points) to 44 s (bands at 795 k-points) on 16 vCPUs (AMD EPYC), summing to 4.6 min.", "BoltzTraP2, band interpolation and Boltzmann transport, 5 runs (14 atoms, 7 bands): from 9 s (48 irreducible k-points) to 33 s (2,155 irreducible k-points) on 4 vCPUs (AMD EPYC), summing to 76 s.", "Together these used 79 vCPU-minutes."]}}